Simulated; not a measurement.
{"formula": "C24H26Cl2N4O12", "space_group": "P2/c", "property": "electric field gradients and quadrupole couplings", "method": {"name": "r²SCAN+rVV10", "program": "dft", "known_error": "In our tests on 74 crystals, 83 quadrupole couplings of various elements lay typically 10% from the measured ones, and within 25% four times in five, though small ones can be far off."}, "notes": ["The gradients are for atoms at rest. Vzz is the tensor's principal value of largest size. A coupling is the size of eQVzz/h, for the isotope's tabulated quadrupole moment Q (Stone, IAEA, INDC(NDS)-0833, 2021). A site's number counts its element's sites in the structure's order.", "Our tests had no ²H, and no ¹⁴N in a molecule. Where water or a CH₃, NH₃ or NH₄ group turns, a measured coupling is an average, and can be far smaller.", "The remaining notes are on the crystal's structure and ground state.", "The gap in r²SCAN+rVV10 is typically 20 to 30% too narrow, by our tests."], "caution": "Some of these results are doubtful; see the notes after them.", "structure": {"cell": {"a": 10.129, "b": 6.307, "c": 10.966, "beta": 113.84}, "sites": [["C", "4g", 0.0193, 0.2785, 0.4095], ["C", "4g", 0.0705, 0.3823, 0.8086], ["C", "4g", 0.1138, 0.4604, 0.4081], ["C", "4g", 0.1628, 0.211, 0.823], ["C", "4g", 0.2488, 0.4739, 0.5111], ["C", "4g", 0.2951, 0.2038, 0.9298], ["H", "2a", 0, 0, 0], ["H", "4g", 0.1341, 0.0843, 0.7501], ["H", "4g", 0.2911, 0.3544, 0.5883], ["H", "4g", 0.2965, 0.2663, 0.2731], ["H", "4g", 0.3701, 0.074, 0.9467], ["H", "4g", 0.4154, 0.098, 0.2923], ["H", "4g", 0.4389, 0.3528, 0.0943], ["O", "4g", 0.0819, 0.1381, 0.499], ["O", "4g", 0.1087, 0.2741, 0.1698], ["O", "4g", 0.3959, 0.2302, 0.3296], ["N", "4g", 0.3356, 0.3623, 0.0185], ["Cl", "2f", 0.5, 0.8186, 0.25]], "relaxed_in": "r²SCAN+rVV10", "starting_structure": "a measured one from the Crystallography Open Database"}, "values": {"sites": {"C1": {"Vzz_1e21_V_per_m2": 3.47, "asymmetry": 0.33}, "C2": {"Vzz_1e21_V_per_m2": 3.66, "asymmetry": 0.32}, "C3": {"Vzz_1e21_V_per_m2": 2.13, "asymmetry": 0.26}, "C4": {"Vzz_1e21_V_per_m2": 2.84, "asymmetry": 0.31}, "C5": {"Vzz_1e21_V_per_m2": -3.87, "asymmetry": 0.87}, "C6": {"Vzz_1e21_V_per_m2": -3.67, "asymmetry": 0.96}, "H1": {"Vzz_1e21_V_per_m2": 0.3, "asymmetry": 0.73, "isotope": "2H", "quadrupole_coupling_size_MHz": 0.021, "highest_NQR_line_MHz": 0.019}, "H2": {"Vzz_1e21_V_per_m2": 2.75, "asymmetry": 0.08, "isotope": "2H", "quadrupole_coupling_size_MHz": 0.19, "highest_NQR_line_MHz": 0.146}, "H3": {"Vzz_1e21_V_per_m2": 2.58, "asymmetry": 0.06, "isotope": "2H", "quadrupole_coupling_size_MHz": 0.178, "highest_NQR_line_MHz": 0.136}, "H4": {"Vzz_1e21_V_per_m2": 3.8, "asymmetry": 0.11, "isotope": "2H", "quadrupole_coupling_size_MHz": 0.262, "highest_NQR_line_MHz": 0.204}, "H5": {"Vzz_1e21_V_per_m2": 2.76, "asymmetry": 0.08, "isotope": "2H", "quadrupole_coupling_size_MHz": 0.191, "highest_NQR_line_MHz": 0.147}, "H6": {"Vzz_1e21_V_per_m2": 3.4, "asymmetry": 0.12, "isotope": "2H", "quadrupole_coupling_size_MHz": 0.235, "highest_NQR_line_MHz": 0.183}, "H7": {"Vzz_1e21_V_per_m2": 2.35, "asymmetry": 0.14, "isotope": "2H", "quadrupole_coupling_size_MHz": 0.162, "highest_NQR_line_MHz": 0.127}, "O1": {"Vzz_1e21_V_per_m2": 10.5, "asymmetry": 0.71, "isotope": "17O", "quadrupole_coupling_size_MHz": 6.52, "highest_NQR_line_MHz": 1.81}, "O2": {"Vzz_1e21_V_per_m2": -14.4, "asymmetry": 0.32, "isotope": "17O", "quadrupole_coupling_size_MHz": 8.93, "highest_NQR_line_MHz": 2.63}, "O3": {"Vzz_1e21_V_per_m2": -13.7, "asymmetry": 0.78, "isotope": "17O", "quadrupole_coupling_size_MHz": 8.48, "highest_NQR_line_MHz": 2.33}, "N": {"Vzz_1e21_V_per_m2": 1.98, "asymmetry": 0.38, "isotope": "14N", "quadrupole_coupling_size_MHz": 0.977, "highest_NQR_line_MHz": 0.826}, "Cl": {"Vzz_1e21_V_per_m2": 2.36, "asymmetry": 0.88, "Vzz_axis": "along b", "isotope": "35Cl", "quadrupole_coupling_size_MHz": 4.65, "highest_NQR_line_MHz": 2.61}}}, "ground_state": {"method": "r²SCAN+rVV10", "program": "dft", "energy_above_hull_meV_per_atom": 183, "magnetic_order": "none"}, "notes_on_the_results": {"notes": ["By Löwdin's projections, Cl's p orbital along the axis of Vzz holds 1.86 electrons, and the two across it 1.91 each on average. These counts move charge from anions to cations, so they compare only between sites with like neighbours, and to about 0.03 electron. In our tests an imbalance of under 0.2 electron followed the gradient poorly.", "Where the asymmetry is near 1, Vzz's sign and axis say little.", "The remaining notes are on the crystal's structure and ground state.", "Its volume ends 7% smaller and its cell's c ends 6% shorter than in the measured structure from which it began. The calculation leaves out thermal and zero-point expansion."]}, "run_times": {"this_property": ["r²SCAN+rVV10 single point with electric field gradients (68 atoms, 60 k-points): 20 s on 16 vCPUs (AMD EPYC).", "r²SCAN+rVV10 single point (68 atoms, 60 k-points): 34 s on 16 vCPUs (AMD EPYC).", "Together these used 14 vCPU-minutes."]}}